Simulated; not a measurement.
{"formula": "NbO2", "space_group": "I4_1/a", "property": "surface energy and band edges", "of": {"face": "(1 0 0)", "termination": "O, with O at 0.18 Å and Nb at 1.39 Å beneath it as cut"}, "method": {"name": "r²SCAN on a slab, with HSE06 for the band edges that are marked so", "program": "dft", "known_error": "In our tests on ten faces, ionisation energies were on average 0.4 eV off in HSE06 and 0.8 in r²SCAN, and up to 1.1 and 1.7 too low (MgO), and seven faces' affinities 0.3 and 0.4 eV off on average, and up to 0.9 and 1.2; the surface energy is untested."}, "notes": ["The band edges given are the crystal's own.", "The surface stress is rough: in our test on one face of a metal, it went from 0.8 to 1.9 N/m with the mesh and the thickness.", "The cut breaks 9.7 Nb–O (1.93 to 2.04 Å) bonds per nm², for the two new faces together.", "The slab is bare and stoichiometric. A learned potential (PET-OMat) chose its cut and starting positions, from which r²SCAN relaxed it, with its middle held. A reconstruction may have been missed."], "caution": "Some of these results are doubtful; see the notes after them.", "structure": {"origin_choice": 2, "cell": {"a": 13.728, "c": 5.99}, "sites": [["Nb", "16f", 0.1139, 0.1244, 0.4736], ["Nb", "16f", 0.1251, 0.3845, 0.2206], ["O", "16f", 0.0127, 0.3742, 0.9897], ["O", "16f", 0.0259, 0.3757, 0.5032], ["O", "16f", 0.1251, 0.0129, 0.2572], ["O", "16f", 0.125, 0.0238, 0.7486]], "relaxed_in": "r²SCAN", "starting_structure": "a measured one from the Crystallography Open Database", "slab": {"atoms": 144, "thickness_A": 20.6, "surface_cell": {"a": 5.99, "b": 13.73, "gamma": 90.0}}}, "values": {"surface_energy_J_per_m2": 1.12, "ionisation_energy_eV": 4.44, "electron_affinity_eV": 3.73, "ionisation_energy_hse06_eV": 5.04, "electron_affinity_hse06_eV": 3.54, "work_function_eV": 3.79, "gap_at_face_eV": 0.0, "tensile_surface_stress_averaged_over_directions_N_per_m": 0.2, "outer_atoms_move_out_from_slab_middle_A": {"O": -0.2}}, "ground_state": {"method": "r²SCAN", "program": "dft", "energy_above_hull_meV_per_atom": 0, "magnetic_order": "none"}, "notes_on_the_results": {"notes": ["The face has states of its own at the Fermi level. Moments or a larger reconstruction could open a gap and lower the energy.", "HSE06 was run on a mesh that is coarse for a slab with no gap, so its band edges are less sure.", "The surface stress isn't converged with thickness: a thinner slab gives 1.1 N/m.", "Another cut of this face gives 1.09 J/m².", "The remaining notes are on the crystal's structure and ground state.", "At its size, the gap in r²SCAN is typically 20 to 40% too narrow, by our tests, and can be under half the real one."]}, "run_times": {"this_property": ["The learned potential PET-OMat, first guess at the structure, which DFT may not use (48 atoms): 9 s on 4 vCPUs (AMD EPYC).", "The learned potential PET-OMat, screening and relaxations of candidate slabs, 4 runs: from 1.7 min (at most 128 atoms, 1 face) to 11 min (at most 200 atoms, 10 faces) on 16 vCPUs, summing to 18 min.", "r²SCAN relaxation in a fixed cell, 10 runs (cell with vacuum): from 6.8 min (96 atoms, 21 k-points, 4 steps) to 51 min (144 atoms, 21 k-points, 11 steps) on 16 vCPUs, summing to 3.7 h.", "r²SCAN single point, 10 runs: from 71 s (96 atoms, 8 k-points, cell with vacuum) to 13 min (144 atoms, 15 k-points, cell with vacuum) on 16 vCPUs, summing to 48 min.", "r²SCAN single point (48 atoms, 400 k-points): 12 s on one H100 GPU.", "r²SCAN single point, 2 runs (144 atoms, 40 k-points, cell with vacuum): 4.9 to 5.1 min each on 32 vCPUs (AMD EPYC).", "r²SCAN single point (48 atoms, 60 k-points): 76 s on 4 vCPUs (Intel Xeon 6975P-C).", "HSE06 single point with band energies, 2 runs (48 atoms, 24 k-points, bands at 1 k-point): 3.4 to 3.8 min each on 32 vCPUs (AMD EPYC).", "r²SCAN single point with band energies (48 atoms, 24 k-points, bands at 1 k-point): 34 s on 4 vCPUs (AMD EPYC).", "r²SCAN single point with band energies, 2 runs: 11 s (48 atoms, 45 k-points, bands at 1 k-point) and 51 min (144 atoms, 15 k-points, bands at 22 k-points, cell with vacuum) on 16 vCPUs (AMD EPYC).", "HSE06 single point, 3 runs (96 atoms, cell with vacuum): from 34 min (6 k-points) to 67 min (8 k-points) on 32 vCPUs, summing to 2.7 h.", "Together these used 188 vCPU-hours and 12 s of an H100.", "These runs were for 4 cuts of its faces together."]}}